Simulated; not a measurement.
{"formula": "MgZr5Ru6", "space_group": "Immm", "property": "optical response and colour of a metal", "method": {"name": "r²SCAN", "program": "dft", "known_error": "In our tests on 21 metals, its reflectance near 633 nm missed the measured one by 4 percentage points in the median, but by 19 to 28 in copper, TiN and AuAl₂, and in an earlier test by 38 in VN."}, "notes": ["The spectrum is that of independent particles, without local fields or spin–orbit coupling. The free electrons' damping isn't calculated, but taken as 0.1 eV. The transitions between bands are smeared by 0.1 eV, and their lifetimes, which would smooth peaks and dips, are left out.", "A reflectance is a flat surface's at normal incidence, and the colour is that of its mirror reflection in daylight. They and ε are means over polarisations. The film is free-standing and has that mean ε, and the sunlight is AM1.5G. The sphere is far smaller than the wavelength, and a value for a range is a mean over photon energy. The dip is the lowest clear local minimum from 390 to 750 nm, and its place is only rough.", "The lowest plasmon is taken as the first energy at which ε₁ rises through zero with an ε₂ under 2, or under 5 if that zero is sharp. The strongest peak of energy loss can lie far higher. Over 8 eV ε₁ often grazes zero, so the plasmon can be many eV wide, and another zero could have counted. Its energy hasn't been tested against measurement."], "structure": {"cell": {"a": 4.572, "b": 6.485, "c": 13.678}, "sites": [["Mg", "2a", 0, 0, 0], ["Zr", "2d", 0.5, 0, 0.5], ["Zr", "4i", 0, 0, 0.3314], ["Zr", "4j", 0.5, 0, 0.1584], ["Ru", "4h", 0, 0.2422, 0.5], ["Ru", "8l", 0, 0.2532, 0.1687]], "relaxed_in": "r²SCAN", "starting_structure": "a calculated one from the Alexandria database"}, "values": {"unscreened_plasma_energy_of_free_electrons_eV": 4.77, "least_unscreened_plasma_energy_over_polarisations_eV": 4.57, "polarisation_of_plasmon_and_onset": "none, as they are those of the mean ε", "lowest_plasmon_eV": 12.75, "interband_onset_eV": null, "reflectance_percent": {"450 nm": 49, "550 nm": 47, "633 nm": 51, "650 nm": 51}, "permittivity_at_633_nm": {"ε1": 6.0, "ε2": 21}, "dip_in_reflectance": {"wavelength_nm": 510, "reflectance_percent": 47}, "interband_ε2": {"0.5 eV": 28, "0.75 eV": 22, "1 eV": 17, "1.25 eV": 18, "1.5 eV": 28, "2 eV": 20, "3 eV": 22, "5 eV": 15}, "colour_CIELAB": {"L*": 75, "a*": 3, "b*": -1, "C*": 3}, "sunlight_absorbed_by_an_opaque_piece_percent": 46, "daylight_through_a_10_nm_film_percent": 23, "width_of_hyperbolic_range_eV": 0.0, "absorption_of_a_small_sphere_in_water_um2_per_um3": {"400 to 700 nm": 9.6, "700 to 1350 nm": 4.9}, "mean_interband_ε2_from_800_to_2500_nm": 21}, "ground_state": {"method": "r²SCAN", "program": "dft", "energy_above_hull_meV_per_atom": 0, "magnetic_order": "none"}, "notes_on_the_results": {"notes": ["The free electrons' plasma energy is 4.77 eV (4.7 along a, 5.0 along b and 4.6 along c). The mean ε₁ first rises through zero at 0.99 eV, but with an ε₂ of 19 that is too damped to count as a plasmon. The lowest zero that is sharp, or has little loss, is the plasmon at 12.75 eV.", "Up to 8 eV, the mean ε₂ of the transitions between bands has local peaks of 27 at 1.6 eV and 24 at 3.6 eV. It is already over 1 at 0.3 eV, the lowest energy that is looked at, so no onset is given. A clear window, in which it stays under 1 just above the plasmon, is looked for only where the plasmon lies under 5 eV.", "At 633 nm, depending on the polarisation, it reflects 49% along a, 52% along b and 52% along c, a contrast of 3 points.", "Between 0.5 and 5 eV, a small sphere of it in water absorbs with its most prominent peak at 0.99 eV, where its cross-section for each volume is 5.4 μm² per μm³ and ε is −0.90 + 18i for the polarisation that absorbs most. By 5 eV that cross-section has risen further, to 36. The sphere's plasmon needs ε₁ near −3.5 and a small ε₂.", "From 3.73 eV to 3.85 eV, ε₁ is negative for one polarisation and positive for another. But to count as hyperbolic it has to be larger in size than ε₂ in both, and no such range is 0.05 eV wide. Within that stretch it comes nearest at 3.78 eV, where ε is 1.2 + 23i along a, −0.01 + 22i along b and −1.4 + 24i along c."]}, "run_times": {"this_property": ["r²SCAN single point with independent-particle optics (12 atoms, 320 k-points, 160-point k-mesh for the optics, 200 bands, k·p interpolation between the k-points): 3.5 min on 4 vCPUs (AMD EPYC)."]}}